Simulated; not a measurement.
{"formula": "Tl2Cu3PdF12", "space_group": "C2", "property": "magnetic ground state among collinear orders", "method": {"name": "r²SCAN", "program": "dft", "known_error": "On insulators without a U in our tests, it told rightly whether a magnet has a net moment or is an antiferromagnet in 124 of 135, missed measured ordered moments by 0.4 μB on average, and gave an order to 9 of 22 that really have none. Its competing phases and elements may have used any of our builds. Put on one zero, their energies agreed within 0.13 meV per atom in nine of ten, but about one magnetic run in fifty ended in another state."}, "notes": ["The moments are spins alone, and a site's is that within a sphere whose radius is about 0.4 of its atom's shortest bond.", "A label such as Cu1 counts that element's sites, in the structure's order.", "The values with spin–orbit coupling rest on a further run, with no atom moved and the spins started along c. All the others leave it out.", "The crystal's structure is within 0.1 Å of space group C2/m."], "caution": "Some of these results are doubtful; see the notes after them.", "structure": {"cell": {"a": 12.134, "b": 7.099, "c": 7.702, "beta": 122.04}, "sites": [["Tl", "4c", 0.1439, 0, 0.3113], ["Cu", "2a", 0, 0.5011, 0], ["Cu", "4c", 0.2496, 0.2526, 0.0004], ["Pd", "2b", 0, 0.5018, 0.5], ["F", "4c", 0.0717, 0.5019, 0.3279], ["F", "4c", 0.1228, 0.6949, 0.0625], ["F", "4c", 0.1236, 0.3054, 0.0689], ["F", "4c", 0.1271, 0.3114, 0.6657], ["F", "4c", 0.1268, 0.6923, 0.665], ["F", "4c", 0.1849, 0.002, 0.9557]], "relaxed_in": "r²SCAN", "starting_structure": "a calculated one from the Alexandria database"}, "values": {"magnetic_order": "antiferromagnetic", "kind_of_order_is_decided_in_this_method": false, "net_moment_μB_per_formula_unit": 0.0, "site_moments_μB": {"Cu1": [0.78, -0.78], "Cu2": [0.76, -0.76], "F3": [0.1, -0.1]}, "with_spin_orbit": {"sizes_of_spin_moments_μB": {"Cu": 0.77}}, "without_it_on_the_same_k_points": {"sizes_of_spin_moments_μB": {"Cu": 0.77}}, "list_of_orders": [{"order": "spins opposed in 2/3 of the Cu–Cu pairs at 3.49 Å, 2/3 at 6.05 Å and 1/3 at 6.82 Å", "energy_meV_per_magnetic_atom": -23}, {"order": "spins opposed in 2/3 of the Cu–Cu pairs at 3.49 Å, 2/3 at 6.05 Å and 2/3 at 6.82 Å", "energy_meV_per_magnetic_atom": -23}, {"order": "the ground state's order (spins opposed in 2/3 of the Cu–Cu pairs at 3.49 Å, 1/3 at 6.05 Å and 1/3 at 6.82 Å)", "energy_meV_per_magnetic_atom": -22}, {"order": "spins opposed in 2/3 of the Cu–Cu pairs at 3.49 Å, 1/3 at 6.05 Å and 2/3 at 6.82 Å", "energy_meV_per_magnetic_atom": -22}, {"order": "parallel spins", "energy_meV_per_magnetic_atom": 0}]}, "ground_state": {"method": "r²SCAN", "program": "dft", "energy_above_hull_meV_per_atom": 22}, "notes_on_the_results": {"notes": ["By their coarse meshes of k-points, the list's energies can be several meV off.", "The crystal's relaxation began in space group R-3m with 18 atoms in the primitive cell, and didn't keep that symmetry.", "The magnetic order is undecided, since the lowest states are too close to rank with confidence. One of them has a net moment of 1.0 μB per formula unit, and the values are for another. Spins are parallel out to 3.50 Å, and opposed in all of the Cu1–Cu2 pairs at 3.53 Å and in all of the Cu2–Cu2 pairs at 3.55 Å. The spins form (010) layers 1.8 Å apart, two up and two down.", "This is the lowest state found from eight collinear starts. The list's distances and energies, per Cu, are from rougher runs with fewer k-points, on the structure relaxed from parallel spins. With the two compared states relaxed and with the full k-points, this state lies 30 meV per Cu below parallel spins. The order that is lowest in the list has no final run to set against this one, so the pattern of the opposed spins is in doubt. The list leaves out further states, from −11.8 up.", "Without a U, the gap in r²SCAN of a compound with moments on an open d shell can be several times too narrow."]}}